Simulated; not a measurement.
{"formula": "TiTa2Nb", "space_group": "P4/mmm", "property": "Bader charges", "method": {"name": "r²SCAN, with Bader's analysis of the density", "program": "our DFT code", "known_error": "In our tests on over 100 crystals, our DFT code's and VASP's mean charges of an element differed by 0.01 e in the median, and by about 0.3 e at most, in perchlorates, where our DFT code's match a calculation with all the electrons."}, "notes": ["A Bader charge is not an oxidation state: in a salt it's usually smaller, and in an alloy it also counts how the atoms share the space.", "Our own script averages the atoms' charges, and gives any maximum of the density on a bond between two like atoms of a non-metal or metalloid to those atoms.", "Electrons between the atoms, as in an electride, count as an atom's unless the density has a maximum there.", "The values leave out spin–orbit coupling.", "The remaining notes are on the crystal's structure and ground state.", "r²SCAN can give a metal moments that are too large, or that the real one lacks, and can choose the wrong order."], "caution": "The crystal's structure or ground state is in some doubt; see the notes after the results.", "values": {"mean_charges_e": {"Ti": 0.95, "Ta": -0.45, "Nb": -0.06}, "mean_basin_volumes_Å3": {"Ti": 11.6, "Ta": 20.9, "Nb": 17.8}}, "structure": {"cell": {"a": 4.649, "c": 3.29}, "sites": [["Ti", "1a", 0, 0, 0], ["Ta", "2e", 0, 0.5, 0.5], ["Nb", "1c", 0.5, 0.5, 0]], "relaxed_in": "r²SCAN", "starting_structure": "a calculated one from the Alexandria database"}, "ground_state": {"method": "r²SCAN", "program": "our DFT code", "energy_above_hull_meV_per_atom": 58, "magnetic_order": "antiferromagnetic"}, "notes_on_the_results": {"notes": ["The remaining notes are on the crystal's structure and ground state.", "In its magnetic order, a distortion strains the crystal by up to 0.4%, which is averaged out in the structure that is given."]}, "run_times": {"this_property": ["Our DFT code, r²SCAN single point with Bader charges (8 atoms, 1,536 k-points, spin-polarised): 81 s on 16 vCPUs (Intel Xeon)."]}}